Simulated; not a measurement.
{"formula": "Zr10NiSnSb4", "space_group": "I422", "property": "relaxed structure and formation energy", "method": {"name": "r²SCAN", "program": "dft", "known_error": "On magnetic metals in our tests, it missed measured formation enthalpies by 0.08 eV per atom and volumes by 2% on average. Its competing phases and elements may have used any of our builds. Put on one zero, their energies agreed within 0.13 meV per atom in nine of ten, but about one magnetic run in fifty ended in another state."}, "notes": ["A learned potential took the relaxation's first steps, and DFT finished it. No distortion of lower symmetry was looked for, except any that an order of spins or orbitals brings, so the crystal may be unstable against one.", "The values with spin–orbit coupling rest on a further run, with no atom moved and the spins started along c. All the others leave it out.", "The hull is built from a list of measured and predicted phases of these elements, in the same method. Most of those were relaxed by a learned potential and then loosely by DFT, which in a few left the potential's cell as it was.", "In our tests the cohesive energies of 22 transition metals missed by 0.4 eV per atom on average, and a compound carries its elements' errors in proportion.", "The states at the Fermi level are averaged over about 0.1 eV.", "A label such as Zr1 counts that element's sites, in the structure's order.", "Our list of phases has no other structure of this formula, so none was compared.", "The relaxed crystal is itself among the listed phases, one from the Materials Project.", "r²SCAN puts grey tin, the reference for Sn, about 0.1 eV per atom too far below white tin, the metal (against the real difference in Mehl et al., arXiv:2010.07168). So a metal's formation energy can be about 0.1 eV too high for each Sn atom, as our fit to measured intermetallics also finds, with a wide scatter. That changes its energy above the hull only where elemental Sn is a competing phase."], "caution": "Some of these results are doubtful; see the notes after them.", "values": {"formation_energy_eV_per_atom": -0.702, "energy_above_hull_meV_per_atom": 21, "cohesive_energy_eV_per_atom": 5.39, "band_gap_eV": 0.0, "states_at_fermi_level_per_eV_per_atom": 0.68, "unenhanced_sommerfeld_coefficient_mJ_per_K2_per_mol_of_atoms": 1.6, "density_g_per_cm3": 7.59, "volume_Å3_per_atom": 21.56, "magnetic_order": "antiferromagnetic", "kind_of_order_is_decided_in_this_method": false, "net_moment_μB_per_formula_unit": 0.0, "formation_energy_with_spin_orbit_eV_per_atom": -0.702, "band_gap_with_spin_orbit_eV": 0.0, "states_at_fermi_level_with_spin_orbit_per_eV_per_atom": 0.71, "dimensions_of_bonding": 3, "is_polar": false, "nearest_neighbours_Å": {"Ni–Sn": 2.77, "Zr–Zr": 2.77, "Zr–Ni": 2.88, "Zr–Sb": 2.92}, "neighbours": {"Zr1": "10 Zr (2 at 2.77, 4 at 3.55 and 4 at 3.58 Å) and 4 Sb at 2.92 Å", "Zr2": "1 Ni at 2.88 Å, 1 Sn at 2.93 Å, 4 Sb at 2.96 to 3.27 Å and 9 Zr at 3.19 to 3.61 Å", "Ni": "2 Sn at 2.77 Å and 8 Zr at 2.88 Å", "Sn": "2 Ni at 2.77 Å and 8 Zr at 2.93 Å", "Sb": "10 Zr at 2.92 to 3.27 Å"}, "shortest_distances_of_other_pairs_Å": {"Sb–Sb": 3.9}, "lowest_mixture_of_other_formulas": [{"formula": "Zr6NiSb2", "space_group": "P-62m", "share_of_atoms": 0.438, "formation_energy_eV_per_atom": -0.652, "structure_is_from": "the Materials Project"}, {"formula": "Zr10Sn3Sb4", "space_group": "P31m", "share_of_atoms": 0.354, "formation_energy_eV_per_atom": -0.782, "structure_is_from": "our own calculations"}, {"formula": "Zr5NiSb3", "space_group": "P6_3/mcm", "share_of_atoms": 0.125, "formation_energy_eV_per_atom": -0.797, "structure_is_from": "the Materials Project"}, {"formula": "Zr2Sb", "space_group": "I4/mmm", "share_of_atoms": 0.083, "formation_energy_eV_per_atom": -0.745, "structure_is_from": "the Materials Project"}], "energy_above_that_mixture_meV_per_atom": 21}, "structure": {"cell": {"a": 11.153, "c": 5.545}, "sites": [["Zr", "4c", 0, 0.5, 0], ["Zr", "16k", 0.0769, 0.2156, 0.2423], ["Ni", "2a", 0, 0, 0], ["Sn", "2b", 0, 0, 0.5], ["Sb", "8j", 0.1632, 0.6632, 0.25]], "relaxed_in": "r²SCAN", "before_relaxation": {"source": "a calculated one from the Materials Project", "space_group": "I422", "cell": {"a": 11.185, "c": 5.561}, "sites": [["Zr", "4c", 0, 0.5, 0], ["Zr", "16k", 0.0767, 0.2163, 0.2408], ["Ni", "2a", 0, 0, 0], ["Sn", "2b", 0, 0, 0.5], ["Sb", "8j", 0.1637, 0.6637, 0.25]]}}, "notes_on_the_results": {"notes": ["The formation energy is relative to ω-Zr (lower in r²SCAN than its usual form), ferromagnetic fcc Ni, grey Sn and rhombohedral Sb.", "The magnetic order is undecided, since the lowest states are too close to rank with confidence. Only some starts reach its moments, and DFT often gives such a metal moments that the real one lacks, so this one's may not be real."]}, "run_times": {"relaxation_and_ground_state": ["The learned potential PET-OMat, first guess at the structure, which DFT may not use (16 atoms): 6 s on 4 vCPUs (Intel Xeon).", "r²SCAN single point, 7 runs: from 28 s (16 atoms, 24 k-points, spin-polarised) to 1.9 min (32 atoms, 80 k-points, spin-polarised, light settings) on 4 vCPUs, summing to 7.2 min.", "r²SCAN single point, 4 runs: from 15 s (16 atoms, 160 k-points, spin-polarised, light settings) to 3.1 min (32 atoms, 180 k-points, spin-polarised) on 16 vCPUs (AMD EPYC), summing to 5.1 min.", "r²SCAN single point (32 atoms, 80 k-points, spin-polarised, light settings): 6 s on one H100 GPU.", "r²SCAN relaxation (16 atoms, 160 k-points, spin-polarised, 5 steps): 6 s on one H100 GPU.", "r²SCAN relaxation (16 atoms, 160 k-points, spin-polarised, 5 steps): 5.2 min on 4 vCPUs (Intel Xeon Platinum 8488C).", "r²SCAN single point with band energies (32 atoms, 180 k-points, bands at 108 k-points, spin-polarised): 14 s on one H100 GPU.", "r²SCAN single point with density of states (32 atoms, 45 k-points, 360-point k-mesh for the density of states, spin-polarised): 3.0 min on 16 vCPUs (Intel Xeon 6975P-C).", "r²SCAN+SOC single point with density of states (32 atoms, 45 k-points, 360-point k-mesh for the density of states): 18 s on one H100 GPU.", "Together these used 3.0 vCPU-hours and 43 s of an H100."]}}